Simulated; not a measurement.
{"formula": "Y4BiPTe2", "space_group": "P2/m", "property": "plasma frequency and Fermi velocity", "method": {"name": "r²SCAN+rVV10", "program": "The DFT code and BoltzTraP2 26.3.1", "known_error": "In our tests on 28 metals, its plasma frequencies missed the measured ones by 13% in the median and were mostly too high, most of all in the magnets Fe and FeSn, at 1.7 and 2.6 times the measured."}, "notes": ["BoltzTraP2 interpolated the bands from 686 irreducible k-points. The sums over the Fermi surface are at 300 K, without spin–orbit coupling. The plasma frequency is Drude's, unscreened. All electrons are taken to have one mean free path λ, which isn't calculated. Correlations that make electrons heavier are left out."], "values": {"plasma_frequency_eV": 3.37, "rms_fermi_velocity_1e5_m_per_s": 5.47, "resistivity_times_mean_free_path_1e-16_ohm_m2": 24.9, "lowest_plasma_frequency_eV": 2.93, "highest_plasma_frequency_eV": 3.75, "resistivity_times_mean_free_path_along_best_axis_1e-16_ohm_m2": 20.2, "resistivity_times_mean_free_path_along_worst_axis_1e-16_ohm_m2": 32.6}, "structure": {"cell": {"a": 7.464, "b": 4.253, "c": 7.456, "beta": 109}, "sites": [["Y", "2m", 0.2188, 0, 0.7201], ["Y", "2n", 0.2303, 0.5, 0.2662], ["Bi", "1a", 0, 0, 0], ["P", "1f", 0, 0.5, 0.5], ["Te", "1e", 0.5, 0.5, 0], ["Te", "1g", 0.5, 0, 0.5]], "relaxed_in": "r²SCAN+rVV10", "starting_structure": "a calculated one from the Alexandria database"}, "ground_state": {"method": "r²SCAN+rVV10", "program": "dft", "energy_above_hull_meV_per_atom": 42, "magnetic_order": "none"}, "notes_on_the_results": {"notes": ["The plasma frequency is 3.75 eV along b, 3.37 at 18° from a and 2.93 at 18° from the normal to the ab plane, with a root mean square of 3.37. On their own k-mesh, these sums have 0.41 states per eV and atom at the Fermi level.", "The resistivity times λ is 20.2 × 10⁻¹⁶ Ω m² along b, 24.9 at 16° from a and 32.6 at 16° from the normal to the ab plane, with a harmonic mean of 24.9."]}, "run_times": {"this_property": ["r²SCAN+rVV10 single point with band energies, 5 runs (8 atoms, 224 k-points): from 11 s (bands at 100 k-points) to 17 s (bands at 686 k-points) on 16 vCPUs (AMD EPYC), summing to 67 s.", "BoltzTraP2, band interpolation and Boltzmann transport, 3 runs (8 atoms, 4 bands): from 2 s (100 irreducible k-points) to 3 s (686 irreducible k-points) on 4 vCPUs (AMD EPYC), summing to 7 s.", "Together these used 18 vCPU-minutes."]}}